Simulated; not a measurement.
{"material": "amorphous Zr₃₅Ta₃₀Hf₁₈La₁₇ oxide", "family": "amorphous high-κ oxides", "design": {"base": "Zr", "second": "Ta", "second_percent": 30, "third": "Hf", "third_percent": 18, "fourth": "La", "fourth_percent": 17, "nitrogen": 0}, "nominal_atomic_percent": {"Hf": 5.87, "La": 5.55, "O": 67.37, "Ta": 9.79, "Zr": 11.42}, "method": "One cell of this glass, which learned potentials quenched from the melt and DFT then relaxed. One cell's values scatter about the glass's. Springs kept the hot anions from pairing. So fast a quench leaves more disorder than a real glass has, and the composition may really crystallise or unmix. VASP then calculated the cells in r²SCAN+rVV10 at one k-point, without spin. A cell counts as relaxed if no force is over 0.15 eV/Å. A learned potential proposes how the ions follow a strain or a field, and directions in which it slides are pinned. That can leave one cell's modulus a fifth too high. The moduli are Voigt's averages, an upper bound. Neighbours are counted within 1.32 times the cation's usual distance to its three nearest anions, and their means are over the cations. The mean bond length averages each kind of bond's median. The formation energy is from the elements' crystals and molecules, whose runs had their own cutoff and k-meshes, with no correction. The electrons' responses are plain r²SCAN's. The spectrum is of independent electrons on a finer mesh, with the empty bands raised by HSE06's shift. Tauc's line is fitted where α is 30,000 to 200,000 per cm, and no gap is given where it ends well below the cells' lowest transitions. The index is at 633 nm, from ε∞ in a finite field, with that spectrum's dispersion.", "check_against_measurements": {"summary": "Against measurements on dense films and bulk glasses of oxides and oxynitrides, this method's mean error, and its root-mean-square error in a change, were: density 1% low and 5% (45 cases); Young's modulus 18% low and 21% (29 cases); index 1% high and 3% (34 cases); dielectric constant κ 3% low and 37% (76 cases); Tauc gap 13% low and 23% (31 cases, and 1 with no value). Over amorphous materials of all sorts, they were 1% high and 2% for 50 bond lengths, and 1% high and 13% for 53 coordination numbers. No formation energy or thermal conductivity was compared.", "properties": {"density": {"bar": "met", "least_change_taken_as_resolved": "12%"}, "Young's modulus": {"bar": "missed, with an error in a change of 21% (23% among films), against a bar of 11% and 64% for predicting no change", "least_change_taken_as_resolved": "26%"}, "refractive index": {"bar": "missed, with an error in a change of 4.1% among films, against a bar of 3.5% and 19% for predicting no change", "least_change_taken_as_resolved": "7%"}, "dielectric constant κ": {"bar": "missed, with an error in a change of 37% (45% among films), against a bar of 15% and 90% for predicting no change", "least_change_taken_as_resolved": "57%"}, "Tauc gap": {"bar": "missed, with an error in a change of 23%, against a bar of 9% and 39% for predicting no change", "least_change_taken_as_resolved": "26%"}, "mean bond length": {"bar": "missed, with an error in a change of 2.7% among films, against a bar of 2% and 22% for predicting no change", "least_change_taken_as_resolved": "4%"}, "mean coordination number": {"bar": "missed, with an error in a change of 13% (15% among films), against a bar of 10% and 69% for predicting no change", "least_change_taken_as_resolved": "17%"}}}, "known_limit": "In the comparison with measurements, five of nine films with much La or Zr had a calculated κ of 1.6 to 1.8 times the measured one, though two of LaLuO₃ had a third too little. So a rise in κ that comes from adding either may not be real.", "atoms_in_the_cell": {"Hf": 6, "La": 6, "O": 68, "Ta": 10, "Zr": 11}, "density_g_per_cm3": 7.261, "youngs_modulus_gpa": 102.352, "mean_coordination": 6.364, "mean_bond_length_angstrom": 2.171, "formation_energy_ev_per_atom": -3.489, "static_dielectric_constant": 22.604, "refractive_index": 2.136, "tauc_gap_ev": 4.918, "bulk_modulus_gpa": 106.625, "shear_modulus_gpa": 38.191, "electronic_dielectric_constant": 4.403, "hse06_gap_between_levels_at_gamma_ev": 5.038, "failures": [], "structure_from_the_learned_potential": {"cubic_cell_side_angstrom": 11.026, "positions_angstrom": {"Hf": [[10.006, 8.174, 6.853], [9.543, 4.651, 6.197], [0.337, 4.823, 8.792], [5.552, 1.529, 10.988], [9.033, 7.167, 9.772], [0.845, 10.959, 3.709]], "La": [[6.693, 6.929, 6.917], [6.339, 9.307, 1.805], [9.359, 10.79, 1.062], [3.333, 4.159, 2.166], [10.671, 0.999, 6.847], [6.703, 4.812, 0.442]], "O": [[9.017, 6.756, 5.765], [7.2, 6.389, 9.416], [3.091, 4.888, 6.217], [0.528, 5.11, 6.705], [10.216, 3.677, 1.834], [5.438, 5.277, 2.464], [5.935, 8.7, 8.644], [10.168, 8.964, 10.458], [0.203, 9.117, 3.085], [4.058, 5.771, 10.698], [3.854, 1.274, 6.084], [3.069, 3.205, 4.149], [5.266, 2.66, 1.688], [6.225, 7.365, 0.511], [3.246, 7.516, 6.237], [5.422, 6.145, 4.991], [10.686, 9.89, 7.938], [10.362, 6.606, 2.338], [5.372, 3.668, 7.155], [8.456, 8.53, 8.172], [7.47, 4.725, 5.758], [1.727, 8.48, 9.218], [4.124, 10.163, 7.414], [4.76, 10.763, 0.686], [5.933, 8.781, 5.299], [4.903, 6.237, 8.31], [0.389, 7.036, 4.642], [7.622, 2.456, 10.685], [1.489, 5.625, 1.302], [10.325, 3.224, 7.88], [3.436, 9.624, 4.972], [1.423, 10.785, 0.069], [8.511, 9.179, 2.536], [9.742, 6.177, 8.184], [0.967, 7.735, 6.955], [7.548, 3.668, 2.905], [1.088, 10.452, 5.691], [8.704, 0.793, 8.551], [5.756, 2.983, 4.747], [2.477, 10.977, 2.687], [8.837, 2.614, 5.793], [0.113, 6.318, 10.32], [5.664, 0.663, 9.122], [2.204, 5.669, 8.843], [3.351, 1.484, 10.286], [5.156, 3.441, 10.073], [8.783, 6.059, 0.48], [1.427, 3.44, 9.865], [8.233, 1.283, 3.622], [1.814, 2.512, 1.412], [6.599, 0.895, 6.534], [0.184, 1.664, 4.751], [3.082, 2.87, 7.748], [10.644, 0.933, 2.434], [10.6, 1.383, 10.262], [1.775, 8.227, 1.028], [3.832, 8.37, 10.533], [9.511, 9.284, 5.33], [2.69, 6.397, 3.905], [4.16, 8.562, 2.538], [7.55, 9.929, 10.64], [7.771, 3.337, 8.15], [6.991, 0.779, 1.423], [5.579, 0.337, 3.711], [1.823, 0.119, 8.365], [7.725, 6.617, 3.409], [9.891, 4.097, 10.256], [10.167, 4.407, 4.429]], "Ta": [[6.699, 5.174, 3.88], [1.511, 1.841, 10.816], [0.595, 9.832, 9.586], [9.029, 2.525, 9.448], [7.018, 2.756, 6.509], [6.552, 1.807, 2.999], [1.778, 6.293, 5.824], [3.901, 3.186, 5.794], [10.474, 5.247, 0.941], [5.331, 7.397, 9.883]], "Zr": [[3.994, 4.487, 8.775], [9.818, 2.583, 3.599], [4.295, 7.795, 4.426], [2.336, 9.382, 6.78], [3.089, 9.851, 1.22], [2.292, 6.86, 10.563], [5.129, 10.663, 5.555], [3.708, 0.957, 8.271], [9.389, 7.915, 3.831], [7.248, 10.322, 8.823], [1.2, 7.277, 2.722]]}}, "structure_relaxed_by_dft": {"cubic_cell_side_angstrom": 10.991, "positions_angstrom": {"Hf": [[9.982, 8.157, 6.825], [9.51, 4.641, 6.163], [0.325, 4.836, 8.754], [5.513, 1.528, 10.94], [8.998, 7.175, 9.75], [0.889, 10.927, 3.711]], "La": [[6.684, 6.887, 6.907], [6.296, 9.251, 1.8], [9.271, 10.836, 1.15], [3.321, 4.194, 2.132], [10.684, 1.002, 6.84], [6.701, 4.78, 0.433]], "O": [[8.993, 6.728, 5.733], [7.171, 6.369, 9.394], [3.108, 4.875, 6.251], [0.519, 5.068, 6.679], [10.168, 3.669, 1.826], [5.421, 5.256, 2.453], [5.898, 8.651, 8.606], [10.113, 8.97, 10.444], [0.211, 9.11, 3.087], [3.999, 5.77, 10.651], [3.838, 1.245, 6.045], [3.055, 3.23, 4.127], [5.266, 2.655, 1.695], [6.181, 7.303, 0.522], [3.242, 7.48, 6.252], [5.379, 6.078, 5.002], [10.652, 9.853, 7.903], [10.332, 6.597, 2.347], [5.346, 3.614, 7.138], [8.426, 8.497, 8.132], [7.439, 4.699, 5.754], [1.697, 8.523, 9.188], [4.105, 10.122, 7.41], [4.727, 10.73, 0.669], [5.928, 8.722, 5.266], [4.899, 6.173, 8.285], [0.395, 7.057, 4.654], [7.616, 2.467, 10.665], [1.474, 5.624, 1.284], [10.277, 3.217, 7.86], [3.423, 9.565, 4.973], [1.46, 10.788, 0.086], [8.464, 9.157, 2.535], [9.685, 6.155, 8.147], [0.958, 7.672, 6.977], [7.539, 3.635, 2.925], [1.089, 10.38, 5.689], [8.677, 0.782, 8.527], [5.754, 2.948, 4.731], [2.537, 10.958, 2.718], [8.796, 2.594, 5.725], [0.084, 6.34, 10.271], [5.656, 0.662, 9.091], [2.169, 5.721, 8.769], [3.367, 1.492, 10.247], [5.111, 3.447, 10.045], [8.752, 6.058, 0.481], [1.489, 3.47, 9.797], [8.287, 1.218, 3.46], [1.822, 2.538, 1.396], [6.586, 0.851, 6.521], [0.229, 1.66, 4.746], [3.032, 2.843, 7.685], [10.717, 0.964, 2.401], [10.608, 1.343, 10.173], [1.721, 8.227, 1.02], [3.811, 8.364, 10.49], [9.457, 9.27, 5.311], [2.671, 6.337, 3.912], [4.104, 8.494, 2.536], [7.515, 9.857, 10.609], [7.75, 3.318, 8.125], [6.933, 0.756, 1.38], [5.606, 0.309, 3.702], [1.79, 0.175, 8.348], [7.679, 6.598, 3.41], [9.899, 4.078, 10.238], [10.184, 4.398, 4.411]], "Ta": [[6.67, 5.143, 3.884], [1.534, 1.858, 10.765], [0.55, 9.877, 9.585], [9.016, 2.507, 9.404], [6.99, 2.722, 6.492], [6.55, 1.793, 2.973], [1.781, 6.257, 5.827], [3.887, 3.16, 5.769], [10.447, 5.245, 0.935], [5.293, 7.343, 9.854]], "Zr": [[3.917, 4.468, 8.737], [9.824, 2.576, 3.579], [4.273, 7.742, 4.427], [2.314, 9.322, 6.813], [3.064, 9.83, 1.219], [2.241, 6.893, 10.507], [5.118, 10.595, 5.527], [3.703, 0.949, 8.228], [9.34, 7.893, 3.82], [7.218, 10.263, 8.789], [1.198, 7.277, 2.735]]}}, "run_times": ["melt and quench on the learned potential PET-MAD-S 1.6 (with VASP's single points, to correct its pressure), 6 runs (98 to 104 atoms): 6,582 to 8,736 s each on 4 vCPUs (AMD EPYC).", "r²SCAN+rVV10 relaxation in VASP, 6 runs (98 to 104 atoms): 313 to 2,813 s each on 16 vCPUs (AMD EPYC, Intel Xeon).", "r²SCAN response to a field in VASP, 4 runs (98 to 104 atoms): 1,925 to 4,093 s each on 16 vCPUs (AMD EPYC, Intel Xeon).", "r²SCAN+rVV10 force constants in VASP, 4 runs (98 to 104 atoms): 412 to 1,122 s each on 16 vCPUs (AMD EPYC, Intel Xeon).", "r²SCAN+rVV10 elastic constants in VASP, 6 runs (98 to 104 atoms): 864 to 2,080 s each on 16 vCPUs (AMD EPYC, Intel Xeon).", "HSE06 levels in VASP, 4 runs (98 to 104 atoms): 311 to 668 s each on 16 vCPUs (AMD EPYC, Intel Xeon).", "r²SCAN optical spectrum in VASP, 4 runs (98 to 104 atoms): 674 to 1,348 s each on 16 vCPUs (AMD EPYC, Intel Xeon)."]}